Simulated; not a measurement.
{"formula": "Li2TiSe3", "space_group": "C2/m", "property": "band gap", "method": {"name": "HSE06, without phonons or spin–orbit coupling, but for the values that name the coupling", "program": "dft", "known_error": "In our tests on 150 semiconductors to which it gave 1 to 4 eV, HSE06 missed the measured gap by 0.3 eV on average, and was up to about 1 eV too narrow in ionic ones."}, "notes": ["The change that spin–orbit coupling makes to the gap is from HSE06 made self-consistent with it.", "In our tests on 16 gaps under 4 eV, HSE06 with the coupling was 0.2 eV narrower than measured on average, and it can be 1 eV narrower in an ionic crystal.", "Coordinates of k are in the reciprocal axes of the conventional cell."], "structure": {"cell": {"a": 6.495, "b": 11.258, "c": 6.652, "beta": 109.18}, "sites": [["Li", "2a", 0, 0, 0], ["Li", "2d", 0, 0.5, 0.5], ["Li", "4g", 0, 0.337, 0], ["Ti", "4h", 0, 0.168, 0.5], ["Se", "4i", 0.2263, 0, 0.7352], ["Se", "8j", 0.2454, 0.1761, 0.2662]], "relaxed_in": "r²SCAN", "starting_structure": "a calculated one from the Alexandria database"}, "values": {"band_gap_eV": 1.16, "gap_type": "indirect", "valence_top_at": "Γ", "conduction_bottom_at": "zone-boundary point k = (0, 1, 0)", "least_direct_gap_eV": 1.33, "least_direct_gap_at": "zone-boundary point k = (0, 1, 0)", "band_gap_with_spin_orbit_eV": 1.02, "least_direct_gap_with_spin_orbit_eV": 1.31}, "ground_state": {"method": "r²SCAN", "program": "dft", "energy_above_hull_meV_per_atom": 0, "band_gap_eV": 0.66, "magnetic_order": "none"}, "run_times": {"this_property": ["HSE06 single point with band energies, 2 runs (12 atoms): 9 s (3×3×3 k-mesh, bands at 6 k-points) and 40 s (80 k-points, bands at 4 k-points) on 16 vCPUs.", "HSE06 single point, 2 runs (12 atoms): 18 s (3×3×3 k-mesh) and 33 s (80 k-points) on 16 vCPUs (Intel Xeon).", "r²SCAN+SOC single point with band energies (12 atoms, 60 k-points, with a search for the band edges over many further k-points): 24 s on 16 vCPUs (Intel Xeon).", "HSE06+SOC single point with band energies (12 atoms, 3×3×3 k-mesh, bands at 1 k-point): 2.2 min on 16 vCPUs (Intel Xeon).", "Together these used 68 vCPU-minutes."]}}